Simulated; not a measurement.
{"formula": "BaMnAlF7", "space_group": "C2/c", "property": "band gap and magnetic moments under pressure", "method": {"name": "r²SCAN+U (U = 1.7 eV on Mn), from cells of slightly less and more volume with the shape and atoms relaxed, at 0 K", "program": "dft", "known_error": "In our tests of r²SCAN on nine mostly stiff crystals without moments, the gap's dE/d ln V was on average 1.0 eV from the measured one and its dE/dP 7 meV per GPa, though a soft crystal's error per GPa can be many times that, and those tests say nothing of a magnet's slopes."}, "notes": ["The remaining notes are on the crystal's structure and ground state.", "In our tests on five chlorides and bromides, the gap in r²SCAN with a U was up to 1.5 eV too narrow. We have tested no fluoride, whose gap may be several eV too narrow.", "r²SCAN+U can choose the wrong magnetic order, or give one to a crystal that really has none."], "caution": "Some of these results are doubtful; see the notes after them.", "values": {"gap_slope_with_pressure_meV_per_GPa": 18.0, "gap_slope_with_log_volume_eV": -1.32, "least_direct_gap_slope_with_log_volume_eV": -0.96, "log_moment_slope_with_log_volume": 0.02, "hydrostatic_bulk_modulus_GPa": 73.7}, "structure": {"cell": {"a": 13.701, "b": 5.21, "c": 14.49, "beta": 91.62}, "sites": [["Ba", "8f", 0.19, 0.462, 0.1211], ["Mn", "4a", 0, 0, 0], ["Mn", "4e", 0, 0.9524, 0.25], ["Al", "8f", 0.1193, 0.4926, 0.8751], ["F", "8f", 0.0023, 0.3987, 0.6571], ["F", "8f", 0.063, 0.0724, 0.1293], ["F", "8f", 0.0814, 0.3333, 0.4756], ["F", "8f", 0.1187, 0.2302, 0.302], ["F", "8f", 0.1274, 0.2058, 0.9507], ["F", "8f", 0.1619, 0.2906, 0.7814], ["F", "8f", 0.2435, 0.4475, 0.4116]], "relaxed_in": "r²SCAN+U (U = 1.7 eV on Mn)", "starting_structure": "a calculated one from the Materials Project"}, "ground_state": {"method": "r²SCAN+U", "program": "dft", "energy_above_hull_meV_per_atom": 0, "band_gap_eV": 4.97, "magnetic_order": "ferrimagnetic"}, "notes_on_the_results": {"notes": ["With 2% less and more volume (steps of 0.02 in ln V), and the shape and atoms relaxed, in the same magnetic order, the pressure changes by +1.56 and −1.39 GPa, which is a bulk modulus of 73.7 GPa. Each 1% of volume changes a by 0.43%, b by 0.28% and c by 0.29%, and the angles too.", "The r²SCAN+U gap changes by +27 meV when squeezed and by −26 meV when stretched, so dE/d ln V is −1.32 eV and dE/dP is 18.0 meV per GPa.", "The least direct gap changes by +18 meV when squeezed and by −20 meV when stretched, so its dE/d ln V is −0.96 eV and its dE/dP is 13.0 meV per GPa.", "The integral of the spin density's size, which is 0.50 μB per atom, changes by −0.04% when squeezed and by +0.04% when stretched, so d ln m/d ln V is 0.02.", "A slope of under 1 eV in the volume is within the method's error, so even its sign is unsure.", "The remaining notes are on the crystal's structure and ground state.", "Its opposed Mn moments are equal, as in an antiferromagnet, and it counts as ferrimagnetic only because no symmetry relates their sites."]}, "run_times": {"this_property": ["r²SCAN+U relaxation in a fixed cell, 9 runs (40 atoms, 80 k-points, spin-polarised): from 50 s (3 steps) to 2.2 min (5 steps) on 16 vCPUs, summing to 13 min.", "r²SCAN+U single point with band energies, 3 runs (40 atoms, 80 k-points, bands at 37 k-points, spin-polarised): 49 to 65 s each on 16 vCPUs (AMD EPYC), summing to 2.9 min.", "Together these used 4.2 vCPU-hours."]}}